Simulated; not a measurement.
{"material": "amorphous Al₆₁Hf₃₉ oxide", "family": "amorphous high-κ oxides", "design": {"base": "Al", "second": "Hf", "second_percent": 39, "third": null, "third_percent": 0, "fourth": null, "fourth_percent": 0, "nitrogen": 0}, "nominal_atomic_percent": {"Al": 22.63, "Hf": 14.47, "O": 62.89}, "method": "One cell of this glass, which learned potentials quenched from the melt and DFT then relaxed. One cell's values scatter about the glass's. Springs kept the hot anions from pairing. So fast a quench leaves more disorder than a real glass has, and the composition may really crystallise or unmix. VASP then calculated the cells in r²SCAN+rVV10 at one k-point, without spin. A cell counts as relaxed if no force is over 0.15 eV/Å. A learned potential proposes how the ions follow a strain or a field, and directions in which it slides are pinned. That can leave one cell's modulus a fifth too high. The moduli are Voigt's averages, an upper bound. Neighbours are counted within 1.32 times the cation's usual distance to its three nearest anions, and their means are over the cations. The mean bond length averages each kind of bond's median. The formation energy is from the elements' crystals and molecules, whose runs had their own cutoff and k-meshes, with no correction. The electrons' responses are plain r²SCAN's. The spectrum is of independent electrons on a finer mesh, with the empty bands raised by HSE06's shift. Tauc's line is fitted where α is 30,000 to 200,000 per cm, and no gap is given where it ends well below the cells' lowest transitions. The index is at 633 nm, from ε∞ in a finite field, with that spectrum's dispersion.", "check_against_measurements": {"summary": "Against measurements on dense films and bulk glasses of oxides and oxynitrides, this method's mean error, and its root-mean-square error in a change, were: density 1% low and 5% (45 cases); Young's modulus 18% low and 21% (29 cases); index 1% high and 3% (34 cases); dielectric constant κ 3% low and 37% (76 cases); Tauc gap 13% low and 23% (31 cases, and 1 with no value). Over amorphous materials of all sorts, they were 1% high and 2% for 50 bond lengths, and 1% high and 13% for 53 coordination numbers. No formation energy or thermal conductivity was compared.", "properties": {"density": {"bar": "met", "least_change_taken_as_resolved": "12%"}, "Young's modulus": {"bar": "missed, with an error in a change of 21% (23% among films), against a bar of 11% and 64% for predicting no change", "least_change_taken_as_resolved": "26%"}, "refractive index": {"bar": "missed, with an error in a change of 4.1% among films, against a bar of 3.5% and 19% for predicting no change", "least_change_taken_as_resolved": "7%"}, "dielectric constant κ": {"bar": "missed, with an error in a change of 37% (45% among films), against a bar of 15% and 90% for predicting no change", "least_change_taken_as_resolved": "57%"}, "Tauc gap": {"bar": "missed, with an error in a change of 23%, against a bar of 9% and 39% for predicting no change", "least_change_taken_as_resolved": "26%"}, "mean bond length": {"bar": "missed, with an error in a change of 2.7% among films, against a bar of 2% and 22% for predicting no change", "least_change_taken_as_resolved": "4%"}, "mean coordination number": {"bar": "missed, with an error in a change of 13% (15% among films), against a bar of 10% and 69% for predicting no change", "least_change_taken_as_resolved": "17%"}}}, "atoms_in_the_cell": {"Al": 22, "Hf": 14, "O": 61}, "density_g_per_cm3": 6.089, "youngs_modulus_gpa": 164.871, "mean_coordination": 5.194, "mean_bond_length_angstrom": 1.943, "formation_energy_ev_per_atom": -3.426, "static_dielectric_constant": 11.519, "refractive_index": 1.866, "tauc_gap_ev": 5.614, "bulk_modulus_gpa": 136.534, "shear_modulus_gpa": 63.473, "electronic_dielectric_constant": 3.407, "hse06_gap_between_levels_at_gamma_ev": 5.486, "failures": [], "structure_from_the_learned_potential": {"cubic_cell_side_angstrom": 10.379, "positions_angstrom": {"Al": [[3.42, 0.288, 6.735], [8.197, 7.211, 10.023], [7.026, 4.805, 0.444], [4.01, 2.919, 5.583], [8.371, 8.966, 2.071], [3.658, 7.189, 2.13], [3.162, 5.866, 6.747], [8.93, 5.324, 7.588], [1.277, 1.775, 5.188], [9.196, 3.717, 4.865], [1.66, 5.22, 2.053], [9.823, 3.466, 1.846], [3.014, 5.917, 9.6], [5.507, 3.401, 8.793], [0.563, 6.55, 5.235], [9.625, 9.427, 4.475], [6.11, 3.534, 3.125], [8.023, 1.471, 3.484], [0.595, 6.874, 8.389], [3.976, 4.357, 1.066], [2.338, 2.185, 2.651], [0.808, 7.755, 1.122]], "Hf": [[8.399, 6.166, 3.094], [6.485, 10.362, 9.95], [5.846, 7.228, 8.111], [8.71, 2.327, 9.11], [9.283, 9.649, 7.876], [2.263, 9.259, 4.007], [3.32, 1.376, 10.087], [6.487, 4.923, 5.754], [5.382, 8.01, 5.011], [6.69, 0.459, 6.158], [3.394, 8.761, 9.719], [0.122, 0.556, 0.456], [1.363, 3.412, 7.607], [5.217, 10.371, 2.632]], "O": [[9.855, 5.4, 4.318], [3.33, 0.428, 3.147], [10.234, 6.236, 6.804], [8.27, 0.8, 0.13], [3.734, 7.057, 8.303], [9.947, 9.022, 1.034], [1.106, 3.661, 2.481], [4.454, 8.33, 3.198], [8.869, 0.027, 3.086], [7.354, 6.195, 7.261], [6.172, 9.838, 4.37], [9.902, 2.6, 0.348], [3.45, 9.251, 5.622], [2.318, 4.905, 0.464], [1.108, 1.161, 1.965], [0.229, 3.021, 5.767], [0.462, 8.56, 7.885], [2.286, 6.455, 5.385], [3.581, 10.298, 8.401], [6.731, 6.241, 9.808], [7.662, 1.798, 5.16], [8.296, 4.204, 6.306], [3.065, 4.055, 6.59], [4.474, 10.206, 0.672], [2.122, 1.494, 6.696], [0.298, 6.311, 1.956], [3.366, 5.519, 2.574], [2.658, 2.525, 4.361], [7.489, 4.35, 3.922], [6.652, 6.637, 4.326], [6.11, 8.783, 6.736], [7.148, 3.599, 9.525], [8.72, 9.793, 5.978], [1.622, 7.397, 9.918], [0.797, 0.226, 4.557], [4.438, 4.549, 9.647], [1.87, 5.49, 8.177], [3.576, 2.622, 1.422], [5.244, 1.763, 9.482], [5.455, 8.763, 9.306], [8.07, 7.291, 1.38], [4.766, 1.305, 6.114], [5.605, 3.686, 7.096], [8.473, 4.659, 1.495], [0.572, 8.213, 4.628], [10.15, 0.889, 8.664], [7.969, 8.735, 9.145], [5.096, 3.798, 4.511], [8.71, 8.083, 3.617], [2.115, 2.574, 9.182], [4.011, 7.083, 0.448], [4.909, 6.355, 6.285], [9.257, 2.699, 3.324], [9.44, 6.329, 9.17], [6.778, 9.6, 1.498], [6.394, 1.8, 2.742], [7.429, 0.835, 8.056], [5.73, 4.405, 1.623], [9.832, 3.827, 8.285], [1.947, 10.166, 10.284], [2.162, 8.189, 2.197]]}}, "structure_relaxed_by_dft": {"cubic_cell_side_angstrom": 10.352, "positions_angstrom": {"Al": [[3.406, 0.293, 6.778], [8.187, 7.199, 9.987], [7.015, 4.814, 0.427], [4.038, 2.942, 5.613], [8.316, 8.959, 2.042], [3.651, 7.184, 2.138], [3.157, 5.873, 6.738], [8.904, 5.277, 7.583], [1.279, 1.762, 5.161], [9.157, 3.698, 4.845], [1.67, 5.182, 2.092], [9.807, 3.495, 1.825], [3.002, 5.877, 9.594], [5.432, 3.353, 8.799], [0.559, 6.537, 5.233], [9.61, 9.44, 4.418], [6.082, 3.544, 3.098], [8.001, 1.487, 3.436], [0.593, 6.82, 8.378], [4.009, 4.386, 1.089], [2.433, 2.21, 2.673], [0.8, 7.721, 1.117]], "Hf": [[8.378, 6.164, 3.088], [6.386, 0.022, 9.923], [5.847, 7.213, 8.103], [8.641, 2.313, 9.09], [9.24, 9.602, 7.817], [2.289, 9.17, 4.049], [3.156, 1.329, 10.244], [6.472, 4.899, 5.745], [5.387, 7.995, 5.023], [6.662, 0.479, 6.124], [3.361, 8.717, 9.671], [0.092, 0.524, 0.381], [1.359, 3.391, 7.58], [5.176, 0.019, 2.636]], "O": [[9.825, 5.397, 4.319], [3.294, 0.426, 3.203], [10.234, 6.149, 6.796], [8.214, 0.77, 0.118], [3.72, 7.032, 8.273], [9.913, 8.989, 1.034], [1.115, 3.611, 2.511], [4.403, 8.321, 3.24], [8.869, 0.062, 3.007], [7.35, 6.172, 7.235], [6.153, 9.828, 4.354], [9.83, 2.552, 0.378], [3.464, 9.221, 5.678], [2.327, 4.864, 0.503], [1.569, 1.296, 1.447], [0.214, 2.996, 5.739], [0.425, 8.493, 7.831], [2.295, 6.506, 5.368], [3.611, 10.315, 8.444], [6.721, 6.238, 9.77], [7.633, 1.813, 5.114], [8.264, 4.157, 6.309], [3.035, 4.068, 6.558], [4.364, 10.119, 0.719], [2.06, 1.438, 6.69], [0.301, 6.275, 1.97], [3.366, 5.519, 2.607], [2.676, 2.535, 4.392], [7.478, 4.34, 3.911], [6.652, 6.624, 4.33], [6.145, 8.773, 6.726], [7.1, 3.593, 9.495], [8.704, 9.822, 5.92], [1.602, 7.323, 9.896], [0.81, 0.264, 4.386], [4.438, 4.572, 9.631], [1.872, 5.457, 8.17], [3.737, 2.673, 1.538], [5.175, 1.764, 9.578], [5.441, 8.738, 9.296], [8.029, 7.281, 1.367], [4.738, 1.305, 6.115], [5.539, 3.644, 7.082], [8.465, 4.672, 1.47], [0.555, 8.222, 4.667], [10.097, 0.854, 8.662], [7.952, 8.691, 9.082], [5.094, 3.795, 4.5], [8.683, 8.095, 3.591], [2.186, 2.569, 9.121], [3.992, 7.046, 0.459], [4.91, 6.339, 6.278], [9.243, 2.703, 3.286], [9.412, 6.277, 9.155], [6.714, 9.588, 1.497], [6.373, 1.811, 2.715], [7.377, 0.853, 8.033], [5.753, 4.489, 1.637], [9.808, 3.784, 8.289], [1.817, 9.987, 10.092], [2.142, 8.173, 2.2]]}}, "run_times": ["melt and quench on the learned potential PET-MAD-S 1.6 (with VASP's single points, to correct its pressure), 4 runs (97 atoms): 3,658 to 5,774 s each on 4 vCPUs (Intel Xeon).", "r²SCAN+rVV10 relaxation in VASP, 6 runs (97 atoms): 252 to 741 s each on 16 vCPUs (AMD EPYC, Intel Xeon).", "r²SCAN response to a field in VASP, 4 runs (97 atoms): 584 to 1,893 s each on 16 vCPUs (AMD EPYC, Intel Xeon).", "r²SCAN+rVV10 force constants in VASP, 4 runs (97 atoms): 416 to 608 s each on 16 vCPUs (AMD EPYC, Intel Xeon).", "r²SCAN+rVV10 elastic constants in VASP, 6 runs (97 atoms): 645 to 1,373 s each on 16 vCPUs (AMD EPYC, Intel Xeon).", "HSE06 levels in VASP, 4 runs (97 atoms): 119 to 187 s each on 16 vCPUs (AMD EPYC).", "r²SCAN optical spectrum in VASP, 4 runs (97 atoms): 352 to 665 s each on 16 vCPUs (AMD EPYC, Intel Xeon).", "melt and quench on the learned potential PET-MAD-S 1.6, 2 runs (97 atoms): 4,999 to 6,193 s each on 4 vCPUs (AMD EPYC)."]}